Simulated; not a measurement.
{"formula": "BaCuScS3", "space_group": "Cmcm", "property": "electronic permittivity and Born charges", "method": {"name": "HSE06 perturbation theory, with the ions held, on the structure from r²SCAN", "program": "dft", "known_error": "In our tests of HSE06 on 19 crystals without moments, the electronic permittivity was typically 2% from the measured one, and at worst 35% too low."}, "notes": ["The indices and the reflectance, at normal incidence, hold well below the gap and above the vibrations, and the polarisability is by Clausius and Mossotti's relation. A single permittivity is a mean over directions, and the single index and the reflectance follow from the mean electronic permittivity. The principal indices are listed lowest first, and the birefringence is their spread.", "Tensors have x along a and y in the plane of a and b, and a Born tensor is that of the atom at its site's listed position, with a row for each direction of the field. An element's sites are numbered in the structure's order.", "The structure's stability wasn't tested in HSE06.", "The remaining notes are on the crystal's structure and ground state.", "r²SCAN puts Cu's and Ag's filled d levels too high, so such a compound's gap is typically 0.6 to 1.1 eV too narrow, and can close."], "caution": "Some of these results are doubtful; see the notes after them.", "values": {"electronic_permittivity": 6.23, "refractive_index": 2.5, "principal_refractive_indices": [2.368, 2.544, 2.573], "birefringence": 0.205, "reflectance_below_the_gap": 0.183, "electronic_polarisability_Å3_per_formula_unit": 19.5, "electronic_permittivity_tensor": [[6.47, 0, 0], [0, 5.61, 0], [0, 0, 6.62]], "born_charges_e": [{"site": "Ba", "mean": 2.96, "tensor": [[2.5, 0, 0], [0, 3.79, 0], [0, 0, 2.6]]}, {"site": "Cu", "mean": 0.31, "tensor": [[0.36, 0, 0], [0, 0.26, 0], [0, 0, 0.31]]}, {"site": "Sc", "mean": 3.84, "tensor": [[4.55, 0, 0], [0, 2.28, 0.12], [0, 0.16, 4.69]]}, {"site": "S1", "mean": -2.3, "tensor": [[-1.8, 0, 0], [0, -1.79, 0], [0, 0, -3.31]]}, {"site": "S2", "mean": -2.41, "tensor": [[-2.8, 0, 0], [0, -2.27, 0.22], [0, 0.36, -2.15]]}]}, "structure": {"cell": {"a": 3.894, "b": 13.443, "c": 9.805}, "sites": [["Ba", "4c", 0, 0.256, 0.25], ["Cu", "4c", 0, 0.5329, 0.25], ["Sc", "4a", 0, 0, 0], ["S", "4c", 0, 0.9375, 0.25], ["S", "8f", 0, 0.3732, 0.5544]], "relaxed_in": "r²SCAN", "starting_structure": "a calculated one from the Materials Project"}, "ground_state": {"method": "r²SCAN", "program": "dft", "energy_above_hull_meV_per_atom": 0, "magnetic_order": "none"}, "notes_on_the_results": {"notes": ["The field's k-mesh was a little too coarse. So the response is corrected by two thirds of the change that r²SCAN shows from that mesh to a converged one, since HSE06's electronic permittivity changed by about that share in our tests. Uncorrected, its mean is 6.16.", "Where the gap without exact exchange is narrow or closed, as it is here, HSE06's electronic permittivity can be far off."]}, "run_times": {"this_property": ["HSE06 single point (12 atoms, 48 k-points): 96 s on 16 vCPUs (Intel Xeon).", "HSE06 DFPT permittivity and Born charges with their ground state (12 atoms, 48 k-points): 20 min on 16 vCPUs (AMD EPYC).", "r²SCAN DFPT permittivity and Born charges with their ground state, 2 runs (12 atoms): 62 s (48 k-points) and 4.6 min (96 k-points, 96-point k-mesh for the field's response in a reduced basis) on 16 vCPUs.", "Together these used 7.4 vCPU-hours."]}}